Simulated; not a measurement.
{"formula": "TaNbCrFe", "space_group": "F-43m", "property": "plasma frequency and Fermi velocity", "method": {"name": "r²SCAN", "program": "The DFT code and BoltzTraP2 26.3.1", "known_error": "In our tests on 28 metals, its plasma frequencies missed the measured ones by 13% in the median and were mostly too high, most of all in the magnets Fe and FeSn, at 1.7 and 2.6 times the measured."}, "notes": ["BoltzTraP2 interpolated the bands from 7513 irreducible k-points. The sums over the Fermi surface are at 300 K, without spin–orbit coupling. The plasma frequency is Drude's, unscreened. All electrons are taken to have one mean free path λ, which isn't calculated. Correlations that make electrons heavier are left out.", "These are the figures of the magnetic order that is given, and can change much with that order.", "The remaining notes are on the crystal's structure and ground state.", "r²SCAN puts the magnetic metals Cr, Fe and Co too low in energy beside many of their compounds, so one that has been made can seem unstable, most of all where that element is among its competing phases.", "r²SCAN can give a metal moments that are too large, or that the real one lacks, and can choose the wrong order."], "structure": {"cell": {"a": 6.127}, "sites": [["Ta", "4a", 0, 0, 0], ["Nb", "4b", 0.5, 0.5, 0.5], ["Cr", "4c", 0.25, 0.25, 0.25], ["Fe", "4d", 0.75, 0.75, 0.75]], "relaxed_in": "r²SCAN", "starting_structure": "a calculated one from the Alexandria database"}, "values": {"plasma_frequency_eV": 3.56, "rms_fermi_velocity_1e5_m_per_s": 4.3, "resistivity_times_mean_free_path_1e-16_ohm_m2": 18.4}, "ground_state": {"method": "r²SCAN", "program": "dft", "energy_above_hull_meV_per_atom": 110, "magnetic_order": "antiferromagnetic"}, "notes_on_the_results": {"notes": ["On their own k-mesh, these sums have 0.38 states per eV and atom at the Fermi level."]}, "run_times": {"this_property": ["r²SCAN single point with band energies, 25 runs (8 atoms, 768 k-points, spin-polarised): from 11 s (bands at 75 k-points) to 86 s (bands at 683 k-points) on 16 vCPUs, summing to 19 min.", "BoltzTraP2, band interpolation and Boltzmann transport, 5 runs (8 atoms, 16 bands): from 7 s (168 irreducible k-points) to 61 s (2,783 irreducible k-points) on 4 vCPUs (Intel Xeon), summing to 1.7 min.", "BoltzTraP2, band interpolation and Boltzmann transport (8 atoms, 16 bands, 7,513 irreducible k-points): 7.1 min on 32 vCPUs (AMD EPYC).", "Together these used 8.9 vCPU-hours."]}}